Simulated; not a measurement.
{"formula": "Ti2Ni3Pd3", "space_group": "Pmmm", "property": "relaxed structure and formation energy", "method": {"name": "r²SCAN", "program": "dft", "known_error": "On alloys and other crystals with few anions or none in our tests, it missed measured formation enthalpies by 0.05 eV per atom and volumes by 1.5% on average. Its competing phases and elements may have used any of our builds. Put on one zero, their energies agreed within 0.13 meV per atom in nine of ten, but about one magnetic run in fifty ended in another state."}, "notes": ["A learned potential took the relaxation's first steps, and DFT finished it. No distortion of lower symmetry was looked for, except any that an order of spins or orbitals brings, so the crystal may be unstable against one.", "The hull is built from a list of measured and predicted phases of these elements, in the same method. Most of those were relaxed by a learned potential and then loosely by DFT, which in a few left the potential's cell as it was.", "In our tests the cohesive energies of 22 transition metals missed by 0.4 eV per atom on average, and a compound carries its elements' errors in proportion.", "The states at the Fermi level are averaged over about 0.1 eV.", "A label such as Ni1 counts that element's sites, in the structure's order.", "The formation energy is relative to ω-Ti (lower in r²SCAN than its usual form), ferromagnetic fcc Ni and fcc Pd (ferromagnetic in r²SCAN, unlike the real metal; the moments lower that metal by about 10 meV per Pd atom).", "Our list of phases has no other structure of this formula, so none was compared."], "structure": {"cell": {"a": 3.747, "b": 3.77, "c": 7.439}, "sites": [["Ti", "2q", 0, 0, 0.2432], ["Ni", "1b", 0.5, 0, 0], ["Ni", "2t", 0.5, 0.5, 0.2437], ["Pd", "1d", 0.5, 0, 0.5], ["Pd", "1e", 0, 0.5, 0], ["Pd", "1g", 0, 0.5, 0.5]], "relaxed_in": "r²SCAN", "before_relaxation": {"source": "a calculated one from the Alexandria database", "space_group": "Pmmm", "cell": {"a": 3.787, "b": 3.809, "c": 7.508}, "sites": [["Ti", "2q", 0, 0, 0.2432], ["Ni", "1b", 0.5, 0, 0], ["Ni", "2t", 0.5, 0.5, 0.2441], ["Pd", "1d", 0.5, 0, 0.5], ["Pd", "1e", 0, 0.5, 0], ["Pd", "1g", 0, 0.5, 0.5]]}}, "values": {"formation_energy_eV_per_atom": -0.501, "energy_above_hull_meV_per_atom": 61, "cohesive_energy_eV_per_atom": 4.95, "band_gap_eV": 0.0, "states_at_fermi_level_per_eV_per_atom": 0.25, "unenhanced_sommerfeld_coefficient_mJ_per_K2_per_mol_of_atoms": 0.58, "density_g_per_cm3": 9.34, "volume_Å3_per_atom": 13.14, "magnetic_order": "none", "dimensions_of_bonding": 3, "is_polar": false, "nearest_neighbours_Å": {"Ti–Ni": 2.6, "Ni–Pd": 2.61, "Pd–Pd": 2.66}, "neighbours": {"Ti": "6 Ni (2 at 2.60 and 4 at 2.66 Å) and 6 Pd (2 at 2.61 and 4 at 2.68 Å) [cuboctahedron]", "Ni1": "4 Ti at 2.60 Å, 4 Ni at 2.62 Å and 4 Pd at 2.66 Å [cuboctahedron]", "Ni2": "6 Pd (2 at 2.61, 2 at 2.67 and 2 at 2.68 Å), 2 Ni at 2.62 Å and 4 Ti at 2.66 Å [cuboctahedron]", "Pd1": "4 Pd at 2.66 Å, 4 Ti at 2.68 Å and 4 Ni at 2.68 Å [cuboctahedron]", "Pd2": "8 Ni (4 at 2.61 and 4 at 2.66 Å) and 4 Ti at 2.61 Å [cuboctahedron]", "Pd3": "4 Pd at 2.66 Å, 4 Ni at 2.67 Å and 4 Ti at 2.68 Å [cuboctahedron]"}, "shortest_distances_of_other_pairs_Å": {"Ti–Ti": 3.62}, "lowest_mixture_of_other_formulas": [{"formula": "TiNi3", "space_group": "P6_3/mmc", "share_of_atoms": 0.5, "formation_energy_eV_per_atom": -0.465, "structure_is_from": "the Materials Project"}, {"formula": "TiPd3", "space_group": "P6_3/mmc", "share_of_atoms": 0.5, "formation_energy_eV_per_atom": -0.658, "structure_is_from": "the Materials Project"}], "energy_above_that_mixture_meV_per_atom": 61}, "notes_on_the_results": {"notes": ["No lower state came from starting with parallel spins.", "It has no gap, as the valence and conduction bands overlap, by at least 0.61 eV."]}, "run_times": {"relaxation_and_ground_state": ["The learned potential PET-OMat, first guess at the structure, which DFT may not use (8 atoms): 7 s on 4 vCPUs (AMD EPYC).", "r²SCAN single point, 5 runs (8 atoms): from 9 s (294 k-points, light settings) to 22 s (900 k-points) on 4 vCPUs (AMD EPYC), summing to 77 s.", "r²SCAN relaxation, 2 runs (8 atoms): 9 s (392 k-points, 6 steps) and 14 s (900 k-points, 4 steps) on 16 vCPUs (AMD EPYC).", "r²SCAN single point with band energies, 2 runs (8 atoms, 448 k-points): 10 s (bands at 352 k-points) and 19 s (bands at 1,132 k-points) on 16 vCPUs (AMD EPYC).", "r²SCAN single point with band energies, 2 runs (8 atoms, 448 k-points): 14 s (bands at 31 k-points) and 14 s (bands at 25 k-points) on 4 vCPUs (AMD EPYC).", "Together these used 21 vCPU-minutes."]}}